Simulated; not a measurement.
{"formula": "Tm2MgSe4", "space_group": "Fd-3m", "property": "phonon spectrum", "method": {"name": "harmonic phonons by finite displacements in r²SCAN+rVV10", "program": "Our DFT code for the forces and phonopy 4.13 for the interpolation, with our own scripts for the force constants and sums", "known_error": "In our tests of r²SCAN on insulators without moments, the highest optical frequency at Γ, without any longitudinal shift, was typically 1.3% from the measured one (91 crystals) and the entropy at 298 K 1.2% (62), with nine in ten within about 6 and 4%, but one soft polar mode was 30% too low."}, "notes": ["The force constants are from frozen waves at 3 distinct wavevectors, on a superlattice that is at least 16 Å across.", "The LO–TO splitting is from Born charges and ε∞ found by perturbation theory in our DFT code with r²SCAN.", "The optical frequencies at Γ are without the shift of the longitudinal modes.", "The sums over the modes are given whether or not the crystal survives to each temperature, and leave out anharmonicity and thermal expansion.", "The sums also lack the part of the 4f electrons that are held in the core.", "An instability between the calculated wavevectors could be missed, as could a weak one to a uniform strain.", "The Debye temperature is that of a Debye spectrum with the same mean frequency, and can lie far from the usual one, which rests on the sound waves.", "The dispersion's lines are in the reciprocal axes of the conventional cell, and run from Γ up to the wave that doubles the primitive cell. A point with * is interpolated, which is least sure for the lowest branches, and can make a real mode imaginary. At ζ = 0 the longitudinal modes have their shift for that direction.", "Our tests of these vibrations against measurement had no crystal with a partly filled 4f shell in the core.", "The remaining notes are on the crystal's structure and ground state.", "Tm is calculated as trivalent, with its 4f electrons held in the core, so their moment and levels are left out. Its PAW file is pslibrary's, regenerated with an added f projector that was set by agreement with VASP.", "Tm's empty 4f level may really lie below the conduction band, and narrow the gap.", "The gap in r²SCAN+rVV10 is typically 20 to 30% too narrow, by our tests."], "caution": "The crystal's structure or ground state is in some doubt; see the notes after the results.", "structure": {"origin_choice": 2, "cell": {"a": 11.449}, "sites": [["Tm", "16c", 0, 0, 0], ["Mg", "8b", 0.375, 0.375, 0.375], ["Se", "32e", 0.2449, 0.2449, 0.2449]], "relaxed_in": "r²SCAN+rVV10", "starting_structure": "a calculated one from the Materials Project"}, "values": {"has_imaginary_modes": false, "highest_frequency_cm-1": 293, "optical_frequencies_at_gamma_cm-1": [44, 44, 44, 73, 73, 75, 75, 75, 126, 126, 126, 128, 128, 132, 132, 132, 133, 133, 133, 141, 141, 141, 146, 158, 158, 164, 164, 164, 184, 184, 184, 207, 209, 256, 256, 256, 265, 265, 265], "highest_longitudinal_frequency_at_gamma_cm-1": 293, "frequencies_at_zone_boundary_cm-1": {"L": [32, 32, 40, 51, 51, 65, 65, 79, 79, 83, 88, 102, 127, 127, 130, 133, 133, 135, 135, 138, 139, 139, 148, 153, 153, 153, 153, 160, 160, 167, 169, 172, 172, 174, 201, 220, 258, 258, 259, 259, 265, 292], "X": [40, 40, 53, 53, 62, 62, 74, 74, 76, 76, 105, 105, 126, 126, 127, 127, 137, 137, 138, 138, 141, 141, 150, 150, 152, 152, 152, 152, 158, 158, 177, 177, 179, 179, 202, 202, 254, 254, 259, 259, 282, 282]}, "dispersion_cm-1": {"(ζ, 0, 0)": {"ζ = 0": [0, 0, 0, 44, 44, 44, 73, 73, 75, 75, 76, 126, 126, 126, 128, 128, 132, 132, 132, 133, 133, 141, 141, 141, 146, 158, 158, 164, 164, 164, 166, 184, 184, 190, 207, 209, 256, 256, 265, 265, 265, 293], "ζ = 1/2*": [30, 30, 46, 46, 50, 50, 69, 70, 78, 78, 86, 123, 127, 127, 127, 127, 131, 131, 134, 137, 137, 145, 148, 148, 152, 155, 157, 157, 157, 163, 166, 175, 183, 183, 203, 213, 258, 258, 260, 260, 270, 291], "ζ = 1": [40, 40, 53, 53, 62, 62, 74, 74, 76, 76, 105, 105, 126, 126, 127, 127, 137, 137, 138, 138, 141, 141, 150, 150, 152, 152, 152, 152, 158, 158, 177, 177, 179, 179, 202, 202, 254, 254, 259, 259, 282, 282]}, "(ζ, ζ, 0)": {"ζ = 0": [0, 0, 0, 44, 44, 44, 73, 73, 75, 75, 76, 126, 126, 126, 128, 128, 132, 132, 132, 133, 133, 141, 141, 141, 146, 158, 158, 164, 164, 164, 166, 184, 184, 190, 207, 209, 256, 256, 265, 265, 265, 293], "ζ = 1/2*": [31, 44, 47, 48, 51, 64, 65, 74, 77, 82, 88, 107, 127, 130, 130, 130, 133, 134, 136, 137, 138, 143, 148, 150, 152, 152, 154, 159, 161, 167, 168, 169, 175, 181, 201, 215, 255, 260, 261, 261, 267, 288], "ζ = 1": [40, 40, 53, 53, 62, 62, 74, 74, 76, 76, 105, 105, 126, 126, 127, 127, 137, 137, 138, 138, 141, 141, 150, 150, 152, 152, 152, 152, 158, 158, 177, 177, 179, 179, 202, 202, 254, 254, 259, 259, 282, 282]}, "(ζ, ζ, ζ)": {"ζ = 0": [0, 0, 0, 44, 44, 44, 73, 73, 75, 75, 76, 126, 126, 126, 128, 128, 132, 132, 132, 133, 133, 141, 141, 141, 146, 158, 158, 164, 164, 164, 166, 184, 184, 190, 207, 209, 256, 256, 265, 265, 265, 293], "ζ = 1/4*": [22, 22, 42, 48, 48, 50, 69, 69, 77, 77, 85, 119, 127, 127, 128, 130, 130, 134, 134, 135, 135, 140, 148, 148, 148, 156, 156, 161, 161, 162, 168, 180, 180, 182, 204, 216, 257, 257, 262, 262, 265, 292], "ζ = 1/2": [32, 32, 40, 51, 51, 65, 65, 79, 79, 83, 88, 102, 127, 127, 130, 133, 133, 135, 135, 138, 139, 139, 148, 153, 153, 153, 153, 160, 160, 167, 169, 172, 172, 174, 201, 220, 258, 258, 259, 259, 265, 292]}}, "density_of_states": {"bin_width_cm-1": 20, "percent_of_modes": [0, 3, 9, 9, 5, 2, 21, 20, 11, 2, 4, 0, 6, 6, 2]}, "mean_frequency_cm-1": 144, "mean_frequency_by_element_cm-1": {"Tm": 103, "Mg": 233, "Se": 143}, "debye_temperature_of_the_mean_frequency_K": 277, "widest_gap_cm-1": 34, "branch_groups": [{"branches": 34, "range_cm-1": [0, 190], "kinetic_energy_percent": {"Se": 62, "Tm": 34}}, {"branches": 2, "range_cm-1": [199, 220], "kinetic_energy_percent": {"Se": 81, "Tm": 19}}, {"branches": 6, "range_cm-1": [254, 293], "kinetic_energy_percent": {"Mg": 76, "Se": 23}}], "zero_point_energy_meV_per_atom": 26.8, "vibrational_free_energy_meV_per_atom": {"50 K": 26, "100 K": 21, "200 K": -2, "298 K": -36, "600 K": -184, "1000 K": -439}, "vibrational_entropy_J_per_K_mol_atoms": {"50 K": 5.2, "100 K": 14.4, "200 K": 28.5, "298 K": 37.8, "600 K": 54.8, "1000 K": 67.5}, "isochoric_heat_capacity_J_per_K_mol_atoms": {"50 K": 9.0, "100 K": 17.4, "200 K": 22.5, "298 K": 23.8, "600 K": 24.6, "1000 K": 24.8}, "isochoric_specific_heat_at_298_K_J_per_g_K": 0.246, "mean_on_site_force_constant_N_per_m": {"Tm": 133, "Mg": 83, "Se": 107}, "rms_displacement_along_one_axis_at_298_K_Å": {"Tm": 0.102, "Mg": 0.109, "Se": 0.101}, "rms_displacement_along_one_axis_at_0_K_Å": {"Tm": 0.036, "Mg": 0.059, "Se": 0.043}}, "ground_state": {"method": "r²SCAN+rVV10", "program": "our DFT code", "energy_above_hull_meV_per_atom": 1, "magnetic_order_without_4f_moments": "none"}, "notes_on_the_results": {"notes": ["The zone's boundary is listed only where a wave doubles the cell. The softest mode there has 56% of its kinetic energy on Tm and 43% on Se, and moves the atoms mostly across the wavevector.", "The remaining notes are on the crystal's structure and ground state.", "Learned potentials relaxed some other structures of this formula and put them higher, and DFT didn't calculate them, so one may still be lower."]}, "run_times": {"this_property": ["Our DFT code, r²SCAN+rVV10 single point (14 atoms, 4×4×4 k-mesh): 13 s on 4 vCPUs (AMD EPYC).", "Our DFT code, r²SCAN+rVV10 single point, 14 runs: from 14 s to 44 s (both of those: 14 atoms, 4×4×4 k-mesh) on 16 vCPUs (AMD EPYC), summing to 7.2 min.", "Our DFT code, r²SCAN DFPT permittivity and Born charges with their ground state (14 atoms, 4×4×4 k-mesh, 6×6×6 k-mesh for the field's response in a reduced basis): 3.2 min on 16 vCPUs (AMD EPYC).", "phonopy, phonon spectrum and thermal properties from given force constants (14 atoms): 2 s on 4 vCPUs (AMD EPYC).", "phonopy, phonon density of states from given force constants (14 atoms): 2 s on 4 vCPUs (AMD EPYC).", "phonopy, phonon dispersion from given force constants (14 atoms): 2 s on 4 vCPUs (AMD EPYC).", "Together these used 2.8 vCPU-hours."]}}